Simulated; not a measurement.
{"formula": "C12H11BrO2", "space_group": "P2_1", "property": "refractive index and optical absorption", "method": {"name": "r²SCAN+rVV10 by independent particles, moved to HSE06's gap, without excitons, local fields, phonons or spin–orbit coupling", "program": "dft", "known_error": "In our tests on three crystals of molecules or rare-gas atoms the refractive index was 6 to 9% too high, partly because their relaxed cells are denser than the measured ones."}, "notes": ["Local fields, which are strong in a molecule or a molecular ion, would lower the index most along its bonds, and can halve the birefringence, though they hardly changed a carbonate's.", "The onsets rest on HSE06's gap, which is too narrow in such crystals, and leave out excitons, which lower a real edge and so take back much of that error, or reverse it. In our two tests, that gap lay 0.3 and 0.4 eV above the measured edge of absorption.", "Coordinates of k are in the reciprocal axes of the conventional cell.", "The remaining notes are on the crystal's structure and ground state.", "In a crystal of molecules, the gap in r²SCAN+rVV10 was typically 35 to 45% narrower than by G₀W₀ in our tests."], "structure": {"cell": {"a": 5.401, "b": 8.893, "c": 10.921, "beta": 91.05}, "sites": [["C", "2a", 0.0083, 0.0079, 0.105], ["C", "2a", 0.0357, 0.9242, 0.7251], ["C", "2a", 0.0428, 0.4485, 0.7802], ["C", "2a", 0.0901, 0.5658, 0.3112], ["C", "2a", 0.1199, 0.8274, 0.2723], ["C", "2a", 0.1448, 0.616, 0.9486], ["C", "2a", 0.2031, 0.8469, 0.4045], ["C", "2a", 0.2493, 0.5, 0.718], ["C", "2a", 0.2912, 0.5743, 0.3881], ["C", "2a", 0.3504, 0.6637, 0.8852], ["C", "2a", 0.3703, 0.7157, 0.4391], ["C", "2a", 0.4046, 0.6079, 0.77], ["H", "2a", -0.0441, 0.4139, 0.1753], ["H", "2a", 0.0593, 0.3268, 0.3138], ["H", "2a", 0.0414, 0.8439, 0.4639], ["H", "2a", 0.1022, 0.6617, 0.0377], ["H", "2a", 0.1704, 0.97, 0.0565], ["H", "2a", 0.227, 0.9263, 0.6937], ["H", "2a", 0.2903, 0.4553, 0.6282], ["H", "2a", 0.2962, 0.9545, 0.419], ["H", "2a", 0.2838, 0.8143, 0.215], ["H", "2a", 0.3766, 0.4705, 0.4194], ["H", "2a", 0.5619, 0.6495, 0.7203], ["O", "2a", 0.018, 0.1863, 0.7402], ["O", "2a", 0.4505, 0.2303, 0.4902], ["Br", "2a", 0.4397, 0.3122, 0.0434]], "relaxed_in": "r²SCAN+rVV10", "starting_structure": "a measured one from the Crystallography Open Database"}, "values": {"refractive_index_at_long_wavelengths": 1.75, "electronic_permittivity": 3.08, "refractive_index_at_589_nm": 1.8, "refractive_index_at_589_nm_by_polarisation": {"at 38° from c": 1.72, "along b": 1.76, "at 39° from a": 1.9}, "birefringence_at_long_wavelengths": 0.158, "birefringence_at_589_nm": 0.186, "abbe_number": 25, "onset_of_direct_absorption_at_1_per_μm_eV": 4.56, "onset_above_band_gap_eV": 0.24, "onset_of_direct_absorption_at_10_per_μm_eV": 4.75, "direct_absorption_at_589_nm_per_μm": 0, "efficiency_of_an_ideal_solar_cell_0.5_μm_thick_by_direct_absorption_percent": 0.0}, "ground_state": {"method": "r²SCAN+rVV10", "program": "dft", "energy_above_hull_meV_per_atom": 212, "magnetic_order": "none"}, "notes_on_the_results": {"notes": ["Every transition is moved up by 1.01 eV, which makes the least direct gap 4.37 eV, as in HSE06. The band gap in HSE06 is 4.32 eV, and without phonons nothing is absorbed between the two.", "The transition across r²SCAN+rVV10's least direct gap, at the zone-boundary point k = (0.5, 0, −0.5), is forbidden or nearly so: its Kane energy 2|p|²/m is under 0.01 eV. The first transition at that point whose mean Kane energy is 1 eV or more lies 0.58 eV higher.", "Some polarisation reaches 1 per μm at 4.54 eV, and at 4.81 eV all of them do, a spread of 0.26 eV. The first polarisation lies at 27° from c and the last at 44° from c, 71° apart.", "Up to 11 eV, the mean ε₂, smoothed by 0.1 eV, has 6 peaks, of which the lowest in energy and the most prominent are 3.3 at 5.0 eV, 3.2 at 6.3 eV, 1.4 at 7.7 eV and 2.1 at 9.8 eV.", "The remaining notes are on the crystal's structure and ground state.", "Its volume ends 8% smaller than in the measured structure from which it began. The calculation leaves out thermal and zero-point expansion."]}, "run_times": {"this_property": ["HSE06 single point with band energies (52 atoms, 18 k-points, bands at 6 k-points): 40 s on 16 vCPUs (AMD EPYC).", "r²SCAN+rVV10 single point with independent-particle optics (52 atoms, 32 k-points, 205 bands, k·p interpolation between the k-points): 48 s on 16 vCPUs (AMD EPYC).", "r²SCAN+rVV10 single point with independent-particle optics (52 atoms, 32 k-points, 1 k-point for the optics, 73 empty bands): 37 s on 16 vCPUs (AMD EPYC).", "Together these used 33 vCPU-minutes."]}}